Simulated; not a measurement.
{"formula": "V5Si3", "space_group": "P6_3/mcm", "property": "Bader charges", "method": {"name": "r²SCAN, with Bader's analysis of the density", "program": "our DFT code", "known_error": "In our tests on over 100 crystals, our DFT code's and VASP's mean charges of an element differed by 0.01 e in the median, and by about 0.3 e at most, in perchlorates, where our DFT code's match a calculation with all the electrons."}, "notes": ["Sites are numbered by element in the order of the structure's list, and are given only where an element's atoms differ by 0.05 e or more.", "A Bader charge is not an oxidation state: in a salt it's usually smaller, and in an alloy it also counts how the atoms share the space.", "Our own script averages the atoms' charges, and gives any maximum of the density on a bond between two like atoms of a non-metal or metalloid to those atoms.", "Electrons between the atoms, as in an electride, count as an atom's unless the density has a maximum there.", "The remaining notes are on the crystal's structure and ground state.", "A real form can lie above another if it is made at high pressure or temperature. DFT can also misrank two forms, as r²SCAN puts rutile above anatase, and hcp Co above bcc.", "r²SCAN can give a metal moments that are too large, or that the real one lacks, and can choose the wrong order."], "caution": "The crystal's structure or ground state is in some doubt; see the notes after the results.", "values": {"mean_charges_e": {"V": 0.82, "Si": -1.37}, "charges_of_unlike_sites_e": {"V1": 0.78, "V2": 0.85}, "mean_basin_volumes_Å3": {"V": 10.8, "Si": 16.9}}, "structure": {"cell": {"a": 7.105, "c": 4.802}, "sites": [["V", "4d", "1/3", "2/3", 0], ["V", "6g", 0.2463, 0, 0.25], ["Si", "6g", 0.6047, 0, 0.25]], "relaxed_in": "r²SCAN", "starting_structure": "a calculated one from the Materials Project"}, "ground_state": {"method": "r²SCAN", "program": "our DFT code", "energy_above_hull_meV_per_atom": 45, "magnetic_order": "ferrimagnetic", "kind_of_order_is_decided_in_this_method": false}, "notes_on_the_results": {"notes": ["The remaining notes are on the crystal's structure and ground state.", "The crystal lies 45 meV per atom above another structure of this formula, a measured one (COD 1539602) in space group I4/mcm.", "The magnetic order is undecided, since the lowest states are too close to rank with confidence."]}, "run_times": {"this_property": ["Our DFT code, r²SCAN single point with Bader charges (16 atoms, 490 k-points, spin-polarised): 28 s on 16 vCPUs (AMD EPYC)."]}}